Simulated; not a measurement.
{"formula": "K4PdPu3O12", "space_group": "Im-3m", "property": "orbital make-up of the electronic states", "method": {"name": "r²SCAN+U (U = 1 eV on Pu), with Löwdin's projections of the states", "program": "dft", "known_error": "We haven't tested it with a U on an f shell, and without a U another choice of orbitals often changes a share by 10 to 60% of itself, and typically moves a centre by 0.1 eV, or by 0.3 for an early metal's d and 0.7 for a metal's p."}, "notes": ["The DFT code projects the states on free atoms' orbitals, made orthogonal by Löwdin's method, and our own script averages over energy, so counts and shares are approximate.", "A shell's centre is the mean energy of the middle 80% of its filled states, over all its element's atoms, and its marks are the means around their 10% and 90% points. Its count includes its share of the bonds, so a formally empty shell has one too.", "What a shell has below the lowest energy that is counted, as in the 2s bands of N, O and F, is left out, so its count can be short.", "Energies are from the valence-band top, and states are counted down to −12 eV, or −17 for K 3p. A shell may have gaps between its marks, so its centre is a mean and needn't be a level. Weight in a distant band can pull a mark far out, and the centre too.", "The U lowers the filled states of the shell that it acts on and raises the empty ones, so these figures depend on its size.", "In reality the 5f states of Pu are much changed by spin–orbit coupling and by correlation, which are left out, so their figures are only a rough guide.", "The shares of the highest filled and the lowest empty state are means over any states that are degenerate with them. Those within 0.3 eV can differ, since a flatter band nearby can outweigh that state.", "The rest of the states lies in shells that aren't named, such as most elements' outer s, or in no orbital, as between the atoms. Most metals' empty p shells aren't projected on, so their neighbours' counts and shares take in part of that weight.", "The d shell of Pu is wide enough to take in part of the neighbours' states, so its weight in the filled states can be too high.", "The remaining notes are on the crystal's structure and ground state.", "r²SCAN+U can choose the wrong magnetic order, or give one to a crystal that really has none."], "caution": "The crystal's structure or ground state is in some doubt; see the notes after the results.", "structure": {"cell": {"a": 8.401}, "sites": [["K", "8c", 0.25, 0.25, 0.25], ["Pd", "2a", 0, 0, 0], ["Pu", "6b", 0, 0.5, 0.5], ["O", "12d", 0.25, 0, 0.5], ["O", "12e", 0.2665, 0, 0]], "relaxed_in": "r²SCAN+U (U = 1 eV on Pu)", "starting_structure": "a calculated one from the Alexandria database"}, "values": {"filled_shells": {"K 3p": {"electrons_per_atom": 6.0, "centre_eV": -12.3, "lower_mark_eV": -12.4, "upper_mark_eV": -12.2}, "Pd 4d": {"electrons_per_atom": 8.4, "centre_eV": -2.39, "lower_mark_eV": -4.7, "upper_mark_eV": -0.8}, "Pu 6d": {"electrons_per_atom": 1.6, "centre_eV": -3.77, "lower_mark_eV": -4.7, "upper_mark_eV": -2.3}, "Pu 5f": {"electrons_per_atom": 4.7, "centre_eV": -2.16, "lower_mark_eV": -3.7, "upper_mark_eV": -0.6}, "O 2p": {"electrons_per_atom": 4.6, "centre_eV": -2.82, "lower_mark_eV": -4.5, "upper_mark_eV": -1.2}}, "shares_within_0.3_eV_of_the_valence_band_top_percent": {"Pu 5f": 52, "O 2p": 45, "Pd 4d": 1, "the rest": 3}, "shares_within_0.3_eV_of_the_conduction_band_bottom_percent": {"Pu 5f": 75, "O 2p": 20, "Pu 6d": 1, "the rest": 4}, "shares_of_the_highest_filled_state_percent": {"O 2p": 50, "Pu 5f": 48, "the rest": 2}, "shares_of_the_lowest_empty_state_percent": {"Pu 5f": 78, "O 2p": 17, "the rest": 5}, "other_spins_edge_below_the_valence_band_top_eV": 0.68, "other_spins_edge_above_the_conduction_band_bottom_eV": 0.56, "top_and_bottom_have_opposite_spins": false}, "ground_state": {"method": "r²SCAN+U", "program": "dft", "energy_above_hull_meV_per_atom": 69, "magnetic_order": "ferromagnetic"}, "notes_on_the_results": {"notes": ["The highest energy at which K 3p holds most of the states is −12.16 eV, and the next band begins 6.60 eV above that.", "The remaining notes are on the crystal's structure and ground state.", "The ground state's moments on plutonium are the spins alone, without the orbital moments that spin–orbit coupling brings. The real moments on plutonium, and their order, may be quite different, or they may vanish.", "The electrons with a U may settle in several states, and this is the lowest that a search found in this cell.", "The crystal has moments on Pd, which has no U, and in our tests on such compounds the gap in r²SCAN+U was typically a third of HSE06's."]}, "run_times": {"this_property": ["r²SCAN+U single point with density of states (20 atoms, 5×5×5 k-mesh, 10×10×10 k-mesh for the density of states, spin-polarised): 1.8 min on 16 vCPUs (Intel Xeon)."]}}